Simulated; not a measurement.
{"formula": "SrRh6P4", "space_group": "P-6m2", "property": "orbital make-up of the electronic states", "method": {"name": "r²SCAN, with Löwdin's projections of the states", "program": "our DFT code", "known_error": "In our tests on 61 crystals, our DFT code and VASP agreed within 0.05 eV on a centre and 1 point on a share nine times in ten, but another choice of orbitals often changes a share by 10 to 60% of itself, and typically moves a centre by 0.1 eV, or by 0.3 for an early metal's d and 0.7 for a metal's p."}, "notes": ["Our DFT code projects the states on free atoms' orbitals, made orthogonal by Löwdin's method, and our own script averages over energy, so counts and shares are approximate.", "A shell's centre is the mean energy of the middle 80% of its filled states, over all its element's atoms, and its marks are the means around their 10% and 90% points. Its count includes its share of the bonds, so a formally empty shell has one too.", "Energies are from the Fermi level, and states are counted down to −12 eV, or −17 for P 3p. A shell may have gaps between its marks, so its centre is a mean and needn't be a level. Weight in a distant band can pull a mark far out, and the centre too.", "Densities of states are of both spins, and are converged to about 5%, except beside narrow peaks and in dips. Those at the Fermi level are averaged over about 0.1 eV, so beside a steep edge they take in its tail.", "The rest of the states lies in shells that aren't named, such as most elements' outer s, or in no orbital, as between the atoms. Most metals' empty p shells aren't projected on, so their neighbours' counts and shares take in part of that weight.", "The empty d shell of Sr is projected on for the shares, and not for the counts.", "The d shell of Sr is wide enough to take in part of the neighbours' states, so its weight at the Fermi level can be too high."], "values": {"filled_shells": {"Rh 4d": {"electrons_per_atom": 8.3, "centre_eV": -3.27, "lower_mark_eV": -6.1, "upper_mark_eV": -1.2}, "P 3p": {"electrons_per_atom": 3.5, "centre_eV": -5.26, "lower_mark_eV": -7.3, "upper_mark_eV": -1.8}}, "states_at_the_fermi_level_per_eV_per_atom": 0.49, "mean_states_per_eV_per_atom_in_ranges_from_the_fermi_level": {"−1.5 to 0 eV": 0.45, "−0.3 to 0 eV": 0.46, "0 to 0.3 eV": 0.43, "0 to 1.5 eV": 0.44}, "shares_at_the_fermi_level_percent": {"Rh 4d": 68, "P 3p": 21, "Sr 4d": 4, "the rest": 7}, "states_at_the_fermi_level_per_eV_per_atom_of_its_element": {"Sr 4d": 0.21, "Rh 4d": 0.61, "P 3p": 0.28}}, "structure": {"cell": {"a": 7.013, "c": 3.722}, "sites": [["Sr", "1a", 0, 0, 0], ["Rh", "3j", 0.5336, 0.4664, 0], ["Rh", "3k", 0.2011, 0.7989, 0.5], ["P", "1c", "1/3", "2/3", 0], ["P", "3k", 0.8086, 0.1914, 0.5]], "relaxed_in": "r²SCAN", "starting_structure": "a calculated one from the Open Quantum Materials Database"}, "ground_state": {"method": "r²SCAN", "program": "our DFT code", "energy_above_hull_meV_per_atom": 102, "magnetic_order": "none"}, "notes_on_the_results": {"notes": ["Within 1.5 eV of the Fermi level the density of states, per eV and atom and averaged over about 0.1 eV, is highest (0.81) at the lower end of that range. Within 1.5 eV of the Fermi level it is lowest (0.30) at +0.90 eV."]}, "run_times": {"this_property": ["Our DFT code, r²SCAN single point with density of states, 2 runs (11 atoms, 360 k-points, 2,178-point k-mesh for the density of states): 15 to 18 s each on 16 vCPUs (AMD EPYC).", "Of these, the runs added for the analysis of the shells (methods run: r²SCAN) used 4.0 vCPU-minutes.", "Of these, the runs added for the analysis of the Fermi level (methods run: r²SCAN) used 4.8 vCPU-minutes.", "A calculation may also rest on runs that weren't added for it."]}}